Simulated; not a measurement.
{"formula": "Ba2InSbO6", "space_group": "Fm-3m", "property": "effective masses", "method": {"name": "r²SCAN without spin–orbit coupling or phonons, as the bare bands' conductivity masses, averaged over each edge's carriers at 300 K", "program": "The DFT code and BoltzTraP2 26.3.1", "known_error": "In our tests against HSE06 with spin–orbit coupling, r²SCAN's mean masses were 8% off for the electrons of 12 semiconductors and 13% off for the holes of nine, which were mostly too light."}, "notes": ["The distance to the next band is the least at one k-point, among the states within 0.1 eV of the edge.", "The remaining notes are on the crystal's structure and ground state.", "The gap of an oxide of Zn, Cd, In or tetravalent Sn in r²SCAN is often half the real one."], "values": {"electron_mass_mₑ": 0.22, "electron_density_of_states_mass_mₑ": 0.21, "effective_density_of_conduction_states_at_300_K_per_cm3": 2.5e+18, "conduction_bottom_at": "Γ", "distance_to_the_next_conduction_band_eV": 3.8, "hole_mass_mₑ": 2.1, "hole_density_of_states_mass_mₑ": 6.7, "effective_density_of_valence_states_at_300_K_per_cm3": 4.4e+20, "valence_top_at": "Γ", "distance_to_the_next_valence_band_eV": 0.0}, "structure": {"cell": {"a": 8.291}, "sites": [["Ba", "8c", 0.25, 0.25, 0.25], ["In", "4a", 0, 0, 0], ["Sb", "4b", 0.5, 0.5, 0.5], ["O", "24e", 0.26, 0, 0]], "relaxed_in": "r²SCAN", "starting_structure": "a calculated one from the Materials Cloud three-dimensional crystals database, as copied in the data set Massive Atomic Diversity"}, "ground_state": {"method": "r²SCAN", "program": "dft", "energy_above_hull_meV_per_atom": 0, "magnetic_order": "none"}, "notes_on_the_results": {"notes": ["Three bands meet at the valence top."]}, "run_times": {"this_property": ["r²SCAN single point with band energies, 4 runs (10 atoms, 4×4×4 k-mesh): from 2 s (bands at 20 k-points) to 13 s (bands at 149 k-points) on 4 vCPUs, summing to 29 s.", "r²SCAN single point with band energies, 2 runs (10 atoms, 4×4×4 k-mesh, bands at 320 k-points): 5 to 11 s each on 16 vCPUs.", "BoltzTraP2, band interpolation and Boltzmann transport (10 atoms, 5 bands, 274 irreducible k-points): 9 s on 4 vCPUs (AMD EPYC).", "Together these used 6.8 vCPU-minutes."]}}